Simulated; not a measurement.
{"formula": "C12H14N2O3S", "space_group": "P-1", "property": "orbital make-up of the electronic states", "method": {"name": "r²SCAN+rVV10, with Löwdin's projections of the states", "program": "our DFT code", "known_error": "In our tests on 61 crystals, our DFT code and VASP agreed within 0.05 eV on a centre and 1 point on a share nine times in ten, but another choice of orbitals often changes a share by 10 to 60% of itself, and typically moves a centre by 0.1 eV, or by 0.3 for an early metal's d and 0.7 for a metal's p."}, "notes": ["Our DFT code projects the states on free atoms' orbitals, made orthogonal by Löwdin's method, and our own script averages over energy, so counts and shares are approximate.", "A shell's centre is the mean energy of the middle 80% of its filled states, over all its element's atoms, and its marks are the means around their 10% and 90% points. Its count includes its share of the bonds, so a formally empty shell has one too.", "Energies are from the valence-band top, and states are counted down to −12 eV. A shell may have gaps between its marks, so its centre is a mean and needn't be a level. Weight in a distant band can pull a mark far out, and the centre too.", "The shares of the highest filled and the lowest empty state are means over any states that are degenerate with them. Those within 0.3 eV can differ, since a flatter band nearby can outweigh that state.", "The rest of the states lies in shells that aren't named, such as most elements' outer s, or in no orbital, as between the atoms.", "The remaining notes are on the crystal's structure and ground state.", "In a crystal of molecules, the gap in r²SCAN+rVV10 was typically 35 to 45% narrower than by G₀W₀ in our tests."], "caution": "Some of these results are doubtful; see the notes after them.", "values": {"filled_shells": {"C 2p": {"electrons_per_atom": 2.7, "centre_eV": -5.32, "lower_mark_eV": -9.5, "upper_mark_eV": -1.8}, "H 1s": {"electrons_per_atom": 0.7, "centre_eV": -5.92, "lower_mark_eV": -10.2, "upper_mark_eV": -3.3}, "O 2p": {"electrons_per_atom": 4.4, "centre_eV": -4.14, "lower_mark_eV": -7.8, "upper_mark_eV": -1.5}, "N 2p": {"electrons_per_atom": 3.6, "centre_eV": -6.12, "lower_mark_eV": -10.4, "upper_mark_eV": -1.3}, "S 3p": {"electrons_per_atom": 4.4, "centre_eV": -1.23, "lower_mark_eV": -4.8, "upper_mark_eV": 0.0}}, "shares_within_0.3_eV_of_the_valence_band_top_percent": {"S 3p": 86, "C 2p": 5, "N 2p": 4, "O 2p": 2, "H 1s": 1, "the rest": 2}, "shares_within_0.3_eV_of_the_conduction_band_bottom_percent": {"C 2p": 68, "O 2p": 15, "N 2p": 7, "S 3p": 6, "H 1s": 1, "the rest": 4}, "shares_of_the_highest_filled_state_percent": {"S 3p": 88, "C 2p": 5, "N 2p": 3, "O 2p": 1, "H 1s": 1, "the rest": 2}, "shares_of_the_lowest_empty_state_percent": {"C 2p": 67, "O 2p": 15, "N 2p": 8, "S 3p": 6, "H 1s": 1, "the rest": 4}}, "structure": {"cell": {"a": 7.119, "b": 8.721, "c": 10.902, "alpha": 75.63, "beta": 75.65, "gamma": 64.82}, "sites": [["C", "2i", -0.0154, 0.3038, 0.4459], ["C", "2i", 0.0623, 0.3122, 0.2124], ["C", "2i", 0.1523, 0.2153, 0.5332], ["C", "2i", 0.168, 0.0465, 0.1234], ["C", "2i", 0.2213, 0.7083, 0.4808], ["C", "2i", 0.2739, 0.8047, 0.0103], ["C", "2i", 0.2557, 0.9726, 0.0029], ["C", "2i", 0.3591, 0.7243, 0.903], ["C", "2i", 0.3271, 0.0579, 0.8867], ["C", "2i", 0.4278, 0.8108, 0.7872], ["C", "2i", 0.4131, -0.0229, 0.7794], ["C", "2i", 0.5067, 0.5962, 0.3202], ["H", "2i", -0.04, 0.4391, 0.4153], ["H", "2i", 0.1204, 0.2941, 0.0254], ["H", "2i", 0.0719, 0.1004, 0.3397], ["H", "2i", 0.0948, 0.2679, 0.6226], ["H", "2i", 0.189, 0.0777, 0.556], ["H", "2i", 0.2187, 0.7392, 0.1007], ["H", "2i", 0.2952, 0.2367, 0.4856], ["H", "2i", 0.3706, 0.5943, 0.9107], ["H", "2i", 0.3203, 0.1863, 0.879], ["H", "2i", 0.4948, 0.7484, 0.703], ["H", "2i", 0.472, 0.043, 0.6903], ["H", "2i", 0.4628, 0.6904, 0.2348], ["H", "2i", 0.4041, 0.3688, 0.6316], ["H", "2i", 0.4038, 0.5317, 0.7041], ["O", "2i", 0.1415, 0.9565, 0.2271], ["O", "2i", 0.3177, 0.59, 0.4041], ["O", "2i", 0.2871, 0.8115, 0.4898], ["N", "2i", 0.0459, 0.227, 0.3314], ["N", "2i", 0.1228, 0.2192, 0.1135], ["S", "2i", -0.0217, 0.4782, 0.8253]], "relaxed_in": "r²SCAN+rVV10", "starting_structure": "a measured one from the Crystallography Open Database"}, "ground_state": {"method": "r²SCAN+rVV10", "program": "our DFT code", "energy_above_hull_meV_per_atom": 180, "magnetic_order": "none"}, "notes_on_the_results": {"notes": ["What a shell has below the lowest energy that is counted, as in the 2s bands of N, O and F, is left out, so its count can be short. That limit may run through a band here, so the marks and centres of H 1s and N 2p may depend on it.", "The remaining notes are on the crystal's structure and ground state.", "The crystal's relaxation moved far from the starting structure.", "Its volume ends 8% smaller than in the measured structure from which it began. The calculation leaves out thermal and zero-point expansion."]}, "run_times": {"this_property": ["Our DFT code, r²SCAN+rVV10 single point with density of states (64 atoms, 48 k-points, 378-point k-mesh for the density of states): 3.9 min on 16 vCPUs (Intel Xeon)."]}}